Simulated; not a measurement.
{"formula": "Sr2Pd4AgGa3", "space_group": "P-4m2", "property": "relaxed structure and formation energy", "method": {"name": "r²SCAN", "program": "dft", "known_error": "On alloys and other crystals with few anions or none in our tests, it missed measured formation enthalpies by 0.05 eV per atom and volumes by 1.5% on average. Its competing phases and elements may have used any of our builds. Put on one zero, their energies agreed within 0.13 meV per atom in nine of ten, but about one magnetic run in fifty ended in another state."}, "notes": ["A learned potential took the relaxation's first steps, and DFT finished it. No distortion of lower symmetry was looked for, except any that an order of spins or orbitals brings, so the crystal may be unstable against one.", "The hull is built from a list of measured and predicted phases of these elements, in the same method. Most of those were relaxed by a learned potential and then loosely by DFT, which in a few left the potential's cell as it was.", "In our tests the cohesive energies of 22 transition metals missed by 0.4 eV per atom on average, and a compound carries its elements' errors in proportion.", "The states at the Fermi level are averaged over about 0.1 eV.", "A label such as Pd1 counts that element's sites, in the structure's order.", "The formation energy is relative to fcc Sr (ferromagnetic in r²SCAN, unlike the real metal; the moments lower that metal by about 8 meV per Sr atom), fcc Pd (ferromagnetic in r²SCAN, unlike the real metal; the moments lower that metal by about 10 meV per Pd atom), fcc Ag and α-Ga.", "Our list of phases has no other structure of this formula, so none was compared."], "structure": {"cell": {"a": 4.415, "c": 10.394}, "sites": [["Sr", "2g", 0, 0.5, 0.2489], ["Pd", "1a", 0, 0, 0], ["Pd", "1b", 0.5, 0.5, 0], ["Pd", "2g", 0, 0.5, 0.6437], ["Ag", "1c", 0.5, 0.5, 0.5], ["Ga", "1d", 0, 0, 0.5], ["Ga", "2g", 0, 0.5, 0.8823]], "relaxed_in": "r²SCAN", "before_relaxation": {"source": "a calculated one from the Alexandria database", "space_group": "P-4m2", "cell": {"a": 4.437, "c": 10.579}, "sites": [["Sr", "2g", 0, 0.5, 0.2495], ["Pd", "1a", 0, 0, 0], ["Pd", "1b", 0.5, 0.5, 0], ["Pd", "2g", 0, 0.5, 0.6457], ["Ag", "1c", 0.5, 0.5, 0.5], ["Ga", "1d", 0, 0, 0.5], ["Ga", "2g", 0, 0.5, 0.8814]]}}, "values": {"formation_energy_eV_per_atom": -0.66, "energy_above_hull_meV_per_atom": 63, "cohesive_energy_eV_per_atom": 3.8, "band_gap_eV": 0.0, "states_at_fermi_level_per_eV_per_atom": 0.47, "unenhanced_sommerfeld_coefficient_mJ_per_K2_per_mol_of_atoms": 1.1, "density_g_per_cm3": 7.52, "volume_Å3_per_atom": 20.26, "magnetic_order": "none", "dimensions_of_bonding": 3, "is_polar": false, "nearest_neighbours_Å": {"Pd–Ga": 2.48, "Pd–Ag": 2.67, "Sr–Pd": 3.32}, "neighbours": {"Sr": "8 Pd (4 at 3.32 and 4 at 3.40 Å), 6 Ga (4 at 3.41 and 2 at 3.42 Å) and 2 Ag at 3.42 Å", "Pd1 and Pd2": "4 Ga at 2.52 Å, 4 Pd at 3.12 Å and 4 Sr at 3.40 Å [distorted cuboctahedron]", "Pd3": "3 Ga (1 at 2.48 and 2 at 2.67 Å), 2 Ag at 2.67 Å and 4 Sr at 3.32 Å", "Ag": "4 Pd at 2.67 Å, 4 Ga at 3.12 Å and 4 Sr at 3.42 Å [distorted cuboctahedron]", "Ga1": "4 Pd at 2.67 Å, 4 Ag at 3.12 Å and 4 Sr at 3.42 Å [distorted cuboctahedron]", "Ga2": "5 Pd (1 at 2.48 and 4 at 2.52 Å) and 4 Sr at 3.41 Å"}, "shortest_distances_of_other_pairs_Å": {"Ga–Ga": 3.97}, "lowest_mixture_of_other_formulas": [{"formula": "SrPd3Ga2", "space_group": "P6/mmm", "share_of_atoms": 0.8, "formation_energy_eV_per_atom": -0.812, "structure_is_from": "OQMD"}, {"formula": "SrAg2", "space_group": "Imma", "share_of_atoms": 0.15, "formation_energy_eV_per_atom": -0.287, "structure_is_from": "the Materials Project"}, {"formula": "SrGa2", "space_group": "P6/mmm", "share_of_atoms": 0.05, "formation_energy_eV_per_atom": -0.602, "structure_is_from": "the Materials Project"}], "energy_above_that_mixture_meV_per_atom": 63}, "notes_on_the_results": {"notes": ["No lower state came from starting with parallel or opposed spins."]}, "run_times": {"relaxation_and_ground_state": ["The learned potential PET-MAD, first guess at the structure, which DFT may not use (10 atoms): 14 s on 4 vCPUs (AMD EPYC).", "r²SCAN single point, 11 runs (10 atoms): from 13 s (192 k-points, light settings) to 38 s (192 k-points, spin-polarised, light settings) on 4 vCPUs (AMD EPYC), summing to 4.3 min.", "r²SCAN single point, 2 runs (20 atoms, spin-polarised, light settings): 19 s (98 k-points) and 28 s (96 k-points) on 16 vCPUs (AMD EPYC).", "r²SCAN relaxation (10 atoms, 196 k-points, 5 steps): 11 s on 16 vCPUs (AMD EPYC).", "r²SCAN single point with band energies (10 atoms, 256 k-points, bands at 115 k-points): 10 s on 16 vCPUs (AMD EPYC).", "Together these used 36 vCPU-minutes."]}}